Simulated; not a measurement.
{"formula": "Mg2Zr7", "space_group": "P-31m", "property": "altermagnetism and spin splitting", "method": {"name": "r²SCAN", "program": "dft", "known_error": "Its classing of a given order agreed with a second analysis for all 137 antiferromagnets in our tests, so it is as sure as the calculated order and structure."}, "notes": ["These values belong to the calculated collinear order, which may well not be the real one, and another order would have others.", "The remaining notes are on the crystal's structure and ground state.", "r²SCAN can give a metal moments that are too large, or that the real one lacks, and can choose the wrong order."], "structure": {"cell": {"a": 5.599, "c": 7.765}, "sites": [["Mg", "2c", "1/3", "2/3", 0], ["Zr", "1a", 0, 0, 0], ["Zr", "6k", 0.3334, 0, 0.3383]], "relaxed_in": "r²SCAN", "starting_structure": "a calculated one from the Alexandria database"}, "values": {"is_altermagnet": false, "largest_spin_moment_within_a_sphere_μB": 0.95}, "ground_state": {"method": "r²SCAN", "program": "dft", "energy_above_hull_meV_per_atom": 109, "magnetic_order": "antiferromagnetic"}, "notes_on_the_results": {"notes": ["In the calculated order, spins are parallel out to 5.60 Å, and opposed in all of the Zr1–Zr1 pairs at 7.76 Å and in all at 9.57 Å. An element's sites are numbered as they come in the structure. The real crystal's pattern can be another.", "It isn't an altermagnet, since a translation takes one spin's atoms to the other's, which makes the two spins' bands the same at every k-point. None of the orders that were searched is one."]}}